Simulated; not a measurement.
{"formula": "CdIn4As4Se", "space_group": "R3m", "property": "second-order optical susceptibility", "method": {"name": "r²SCAN perturbation theory to third order, for the electrons at low frequency with the ions held, on the structure from r²SCAN+rVV10", "program": "The DFT code, with our own scripts for the figures over directions", "known_error": "The error of these figures isn't known, since our tests against measurement counted no such run."}, "notes": ["The response has local fields but no excitons, and keeps r²SCAN's own gap, which is about 0.2 eV on its k-mesh, though a mesh can miss the band edges."], "caution": "Some of these results are doubtful; see the notes after them.", "structure": {"cell": {"a": 4.299, "c": 52.852}, "sites": [["Cd", "3a", 0, 0, 0], ["In", "3a", 0, 0, 0.1983], ["In", "3a", 0, 0, 0.3986], ["In", "3a", 0, 0, 0.5978], ["In", "3a", 0, 0, 0.7984], ["As", "3a", 0, 0, 0.049], ["As", "3a", 0, 0, 0.2484], ["As", "3a", 0, 0, 0.4488], ["As", "3a", 0, 0, 0.8486], ["Se", "3a", 0, 0, 0.6474]], "relaxed_in": "r²SCAN+rVV10", "starting_structure": "a calculated one, made by putting other elements into a structure from the Materials Project or the Crystallography Open Database and relaxing it with the learned potential PET-OMat"}, "values": {"powder_d_pm_per_V": null, "largest_d_with_pump_and_harmonic_polarised_alike_pm_per_V": null}, "ground_state": {"method": "r²SCAN+rVV10", "program": "dft", "energy_above_hull_meV_per_atom": 8, "magnetic_order": "none"}, "notes_on_the_results": {"notes": ["This run failed a check, so its figures are only in these notes, as calculated, and aren't given as values. In r²SCAN+rVV10 the gap is only 0.14 eV, under our limit of 0.3 eV, below which a response of third order may be far off. In r²SCAN+rVV10 the least direct gap is only 0.14 eV, under our limit of 0.7 eV, below which a response of third order depends strongly on the gap, and may not be converged.", "d = χ⁽²⁾/2 in pm/V, with x along a and z along c: d₂₂ = −669, d₃₃ = +400, d₃₁ = +32.8, and symmetry gives the rest.", "Kurtz and Perry's root mean square over orientations, as for a powder, is 496 pm/V. With the pump and its harmonic polarised alike, d reaches 671 pm/V, at θ = 87° from z and φ = 30° from x.", "The electrons' refractive index at low frequency is 3.576 for light polarised across c and 3.375 along it. Miller's ratio, the powder's d over the cube of the mean susceptibility of 11.3, is 0.342 pm/V. The run bounds its own numerical error at 0.74 pm/V in an entry of d.", "The remaining notes are on the crystal's structure and ground state.", "In r²SCAN+rVV10, a gap as narrow as this crystal's is often half the real one, or less."]}, "run_times": {"this_property": ["r²SCAN DFPT Raman tensors and χ⁽²⁾ with their ground state (10 atoms, 49 k-points, 392-point k-mesh for the density and further k-points of its own for the field's response): 32 min on 16 vCPUs (AMD EPYC)."]}}